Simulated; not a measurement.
{"formula": "BaRh2P2", "space_group": "I4/mmm", "property": "thermal expansion", "method": {"name": "the quasi-harmonic approximation to first order (Grüneisen's relation), by finite displacements in r²SCAN", "program": "The DFT code for the forces and stresses, with our own scripts for the phonons and their sums", "known_error": "In our test of r²SCAN on 24 metals, mostly elements, the mean coefficient near 300 K was typically 10% from the measured one, and nine in ten were within 27%, while along an axis r²SCAN and PBEsol differed by up to 7 × 10⁻⁶/K in seven metals, and by 17 in a layered one. Our tests gave crystals with little or no gap a smearing of 0.25 eV, which is wider than this record's, and coarser k-meshes."}, "notes": ["The phonons are frozen waves at 3 special wavevectors, in supercells of up to 20 atoms, with the crystal pulled and pushed by up to 0.8%.", "The modes and the stiffness are kept as at 0 K, so above 300 K a real crystal's coefficient usually rises further than these do.", "The full quasi-harmonic approximation, which lets the crystal soften as it swells, is no surer than the first order. Here the full approximation takes each frequency as a straight line in the strain. In our test on seven cubic crystals, a fifth to a third of its rise over the first-order value came from that simplification.", "In our test, a finer set of wavevectors typically moved the Grüneisen parameter of a group of modes by under 0.1, but by up to 0.4, and its mean frequency by up to 6%.", "The listed modes are at the volume of 0 K, and their Grüneisen parameters are for pressure from all sides. A single mode's is less sure than a group's, above all at a low frequency.", "In a metal the axes are much less sure than their mean.", "Left out are defects, melting and other changes of phase, and any anharmonicity beyond the modes' shift with strain.", "A mean coefficient is over the directions, and at one temperature unless a range is named. The bulk moduli are Reuss's bound. Those at 0 and 300 K are the static lattice's at those temperatures' volumes, so they have only the softening that comes from swelling. The modes are grouped by frequency, and their Grüneisen parameters are weighted by heat capacity. Those, the thermal pressures and any compliances are at the volume of 0 K with zero-point motion, and the mean coefficient is the thermal pressure over three times the modulus there.", "Wavevectors q are in the reciprocal axes of the conventional cell."], "caution": "Some of these results are doubtful; see the notes after them.", "values": {"mean_linear_expansion_at_300_K_1e-6_per_K": 12.9, "expansion_by_axis_at_300_K_1e-6_per_K": {"a": 17.3, "b": 17.3, "c": 4.3}, "thermal_pressure_by_axis_at_300_K_MPa_per_K": {"a": 4.4, "b": 4.4, "c": 2.5}, "compliances_at_0_K_per_TPa": {"S11 + S12": 5.21, "S13": -2.36, "S33": 10.2}, "mean_linear_expansion_by_temperature_1e-6_per_K": {"100 K": 8.8, "200 K": 11.9, "300 K": 12.9, "400 K": 13.4, "500 K": 13.8, "700 K": 14.2, "1000 K": null, "1300 K": null}, "mean_linear_expansion_from_300_to_1000_K_1e-6_per_K": null, "fully_quasi_harmonic_expansion_at_300_K_1e-6_per_K": 14.1, "electrons_part_of_expansion_1e-6_per_K": 0.5, "mean_gruneisen_parameter_at_300_K": 1.78, "mean_frequency_by_third_of_the_modes_cm-1": {"lowest": 81, "middle": 186, "highest": 311}, "gruneisen_parameter_by_third_of_the_modes": {"lowest": 2.3, "middle": 1.7, "highest": 1.2}, "part_of_mean_expansion_by_third_of_the_modes_1e-6_per_K": {"lowest": 5.8, "middle": 4.0, "highest": 2.6}, "thermal_pressure_at_300_K_MPa_per_K": 3.5, "zero_point_swelling_percent_of_volume": 0.46, "volume_at_300_K_Å3_per_atom": 20.1, "density_at_300_K_g_per_cm3": 6.69, "static_bulk_modulus_GPa": 91, "bulk_modulus_at_0_K_GPa": 89, "bulk_modulus_at_300_K_GPa": 86, "heat_capacity_at_constant_pressure_at_300_K_J_per_K_mol_atoms": 23.8, "specific_heat_at_300_K_J_per_g_K": 0.294, "electrons_part_of_heat_capacity_J_per_K_mol_atoms": 0.4, "calculated_wavevectors": [{"at": "q = (1/4, 0, 1/4)", "percent_of_zone": 25.0, "modes_as_cm-1_and_gruneisen_parameter": [[49, 2.1], [52, 3.7], [80, 2.4], [96, 2.6], [98, 2.8], [104, 2.3], [145, 1.5], [182, 1.23], [201, 1.1], [280, 1.37], [299, 1.24], [300, 1.23], [302, 1.35], [308, 1.26], [347, 1.11]]}, {"at": "q = (1/4, 0, 3/4)", "percent_of_zone": 25.0, "modes_as_cm-1_and_gruneisen_parameter": [[56, 4.0], [60, 0.7], [76, 2.5], [93, 2.4], [97, 2.4], [102, 2.8], [142, 1.6], [185, 1.24], [204, 1.17], [287, 1.38], [294, 1.24], [299, 1.16], [305, 1.36], [314, 1.27], [343, 1.08]]}, {"at": "q = (1/2, 1/4, 1/4)", "percent_of_zone": 50.0, "modes_as_cm-1_and_gruneisen_parameter": [[74, 2.3], [76, 3.8], [86, 1.0], [91, 1.3], [100, 1.5], [142, 2.6], [142, 2.5], [181, 1.08], [188, 1.14], [288, 1.35], [292, 1.28], [303, 1.44], [311, 1.49], [326, 0.91], [328, 0.91]]}]}, "structure": {"cell": {"a": 3.941, "c": 12.772}, "sites": [["Ba", "2a", 0, 0, 0], ["Rh", "4d", 0, 0.5, 0.25], ["P", "4e", 0, 0, 0.3495]], "relaxed_in": "r²SCAN", "starting_structure": "a calculated one from the Materials Project"}, "ground_state": {"method": "r²SCAN", "program": "dft", "energy_above_hull_meV_per_atom": 0, "magnetic_order": "none"}, "notes_on_the_results": {"notes": ["The wavevectors were chosen by the learned potentials PET-OMAD and PET-MAD, which give 3.6 and 12.1 × 10⁻⁶/K for the mean coefficient at 300 K, on structures that the potentials relaxed and DFT didn't. In our tests such a set typically missed a denser one's mean coefficient by 1%, and one time in ten by 4%, and an axis by three times as much.", "By 1000 K its length along an axis has changed by over 1.7%, beyond which this first-order theory isn't trusted. At face value, and if the crystal stays solid, its mean coefficients in 10⁻⁶/K are 14.8 at 1000 K, 15.3 at 1300 K and an average of 14.1 from 300 to 1000 K, none of which is counted as a result.", "No mode at these wavevectors has a negative Grüneisen parameter.", "In DFT the crystal has no imaginary mode at the wavevectors that were calculated for these numbers, near the volume that zero-point motion gives it. The electrons are smeared by 0.1 eV, which can hide an instability that comes from states near the Fermi level. The crystal is stable throughout the zone in the learned potentials PET-OMAD, PET-MAD and PET-OMat, on structures that the potentials relaxed and DFT didn't.", "A separate calculation of its harmonic spectrum, by frozen waves, found no imaginary mode at its own wavevectors."]}, "run_times": {"this_property": ["The learned potential PET-OMAD, relaxation, and quasi-harmonic phonons in supercells (5-atom unit cell): 59 s on 4 vCPUs (Intel Xeon).", "The learned potential PET-MAD, relaxation, and quasi-harmonic phonons in supercells (5-atom unit cell): 64 s on 4 vCPUs (Intel Xeon).", "The learned potential PET-OMat, relaxation, and quasi-harmonic phonons in supercells (5-atom unit cell): 54 s on 4 vCPUs (Intel Xeon).", "r²SCAN single point, 84 runs: from 26 s (5 atoms, 2,700 k-points) to 12 min (20 atoms, 240 k-points) on 4 vCPUs (Intel Xeon), summing to 8.1 h.", "Together these used 33 vCPU-hours."]}}